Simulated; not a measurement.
{"formula": "ScPdGa5", "space_group": "P4/mmm", "property": "electric field gradients and quadrupole couplings", "method": {"name": "r²SCAN", "program": "our DFT code", "known_error": "In our tests on 74 crystals, 83 quadrupole couplings of various elements lay typically 10% from the measured ones, and within 25% four times in five, though small ones can be far off."}, "notes": ["The gradients are for atoms at rest. Vzz is the tensor's principal value of largest size. A coupling is the size of eQVzz/h, for the isotope's tabulated quadrupole moment Q (Stone, IAEA, INDC(NDS)-0833, 2021). A site's number counts its element's sites in the structure's order.", "The gradient at Pd is what is left of large parts that cancel. In our repeats of gradients over 0.3 × 10²¹ V/m² that passed our other checks, our DFT code's and VASP's sizes differed by over a quarter at 3 of 36 sites of Pd and 12 of 55 of Pt."], "caution": "Some of these results are doubtful; see the notes after them.", "structure": {"cell": {"a": 4.263, "c": 6.612}, "sites": [["Sc", "1a", 0, 0, 0], ["Pd", "1b", 0, 0, 0.5], ["Ga", "1c", 0.5, 0.5, 0], ["Ga", "4i", 0, 0.5, 0.2878]], "relaxed_in": "r²SCAN", "starting_structure": "a calculated one from the Alexandria database"}, "values": {"sites": {"Sc": {"Vzz_1e21_V_per_m2": -1.06, "asymmetry": 0.0, "isotope": "45Sc", "quadrupole_coupling_size_MHz": 5.64, "highest_NQR_line_MHz": 1.21}, "Pd": {"Vzz_1e21_V_per_m2": -0.29, "asymmetry": 0.0, "isotope": "105Pd", "quadrupole_coupling_size_MHz": 4.71, "highest_NQR_line_MHz": 1.41}, "Ga1": {"Vzz_1e21_V_per_m2": 3.18, "asymmetry": 0.0, "Vzz_axis": "along c", "isotope": "69Ga", "quadrupole_coupling_size_MHz": 13.2, "highest_NQR_line_MHz": 6.58}, "Ga2": {"Vzz_1e21_V_per_m2": 9.93, "asymmetry": 0.44, "Vzz_axis": "at right angles to c", "isotope": "69Ga", "quadrupole_coupling_size_MHz": 41.1, "highest_NQR_line_MHz": 21.2}}}, "ground_state": {"method": "r²SCAN", "program": "our DFT code", "energy_above_hull_meV_per_atom": 0, "magnetic_order": "none"}, "notes_on_the_results": {"notes": ["By Löwdin's projections, Ga1's p orbital along the axis of Vzz holds 0.67 electrons, and the two across it 0.76 each on average; Ga2's p orbital along the axis of Vzz holds 0.54 electrons, and the two across it 0.77 each on average. These counts move charge from anions to cations, so they compare only between sites with like neighbours, and to about 0.03 electron. In our tests such counts followed large changes of a gradient, but not always those of about 10%.", "At Sc and Pd, a coarser mesh of k-points may change the gradient by up to a quarter, or by 0.04 × 10²¹ V/m² where it is small."]}, "run_times": {"this_property": ["Our DFT code, r²SCAN single point with electric field gradients (7 atoms, 3,200 k-points): 11 s on 16 vCPUs (AMD EPYC).", "Our DFT code, r²SCAN single point with electric field gradients (7 atoms, 1,536 k-points): 14 s on 4 vCPUs (AMD EPYC).", "Our DFT code, r²SCAN single point (7 atoms, 720 k-points): 14 s on 4 vCPUs (AMD EPYC).", "Together these used 4.8 vCPU-minutes."]}}